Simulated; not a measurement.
{"property": "capture of carriers at a defect's level", "host": "monoclinic HfO₂", "formula": "HfO2", "space_group": "P2_1/c", "defect": "Lu on a site of Hf next to Si on a site of Hf", "symbol": "Lu_Hf–Si_Hf", "level": "(-1/-2)", "series": ["Capture at the levels of Lu_Hf–Si_Hf in monoclinic HfO₂", "Capture at the (-1/-2) level of Lu_Hf in monoclinic HfO₂, alone and with a neighbouring defect", "Capture at the (-1/-2) level of Si_Hf in monoclinic HfO₂, alone and with a neighbouring defect"], "method": "Every value is calculated by DFT, and not measured, in our plane-wave PAW DFT code. Each is under its method's name: the screened hybrid HSE06; DD-r²SCAN, which is r²SCAN with a share of 1/ε∞ = 0.22 of unscreened exact exchange; the middle-range hybrid HISS; or plain r²SCAN, whose gap is too narrow. The cell has 144 sites, on r²SCAN's lattice, with one mean-value k-point and smooth cutoffs centred on 510 eV (HSE06 and HISS) and 540 eV (DD-r²SCAN and r²SCAN). Each charge's start came from a search of many sites, shapes and spins in r²SCAN and HSE06, on an earlier build. HSE06 relaxed those starts. To find two states that a downhill path joins, one charge's structure is then given the other charge and relaxed. Each method relaxed both states at those spins, and followed each along the line through the minima, with closed shells kept unpolarised. Lower electronic states were searched for at both minima's structures, and not at the other points. The points take a looser SCF tolerance than the default, which moved a test's energy by under 0.2 meV. Where the carrier leaves its orbital on the defect, the difference of the two curves is extended as a straight line. Levels have Kumagai and Oba's correction (Phys. Rev. B 89, 195205), and count from that method's own band edges. The ions beyond the cell are added, as a second vibration that a point charge displaces, to the relaxation energies, Huang–Rhys factors, light, barriers and cross-sections. Cross-sections follow Alkauskas, Yan and Van de Walle (Phys. Rev. B 90, 075202), on each method's anharmonic curves. All take HSE06's electron–phonon coupling with the bands within 26 meV of the edge, uncorrected for the cell's charge, and a point charge's Sommerfeld factor at HSE06's harmonic mean mass. That analysis is by our own code. There is no spin–orbit coupling, dispersion term, vibrational entropy or narrowing of the gap by vibrations.", "lab_check": {"result": "This kind missed most of the marks that were set before it was compared with measurements. Only its levels passed. The figures are HSE06's, mostly for Si, Ge and GaN, and no gate oxide or silicon nitride was checked.", "levels": "Passed in HSE06 and DD-r²SCAN, and missed in the other two. 55 of 57 were found, and missed by 0.13 eV on average (10% of the gap), and by up to 0.67. DD-r²SCAN's missed by 0.13, HISS's by 0.18 and r²SCAN's by 0.28. Differences within a host missed by 0.14 eV, which is 90% of their mean size, though those over 0.2 eV had the right sign in 93% of pairs. The only three in oxides (Ga₂O₃ and ZnO) were all about 0.4 eV too shallow (34 to 71% of their depth). HSE06's gaps of GaN and AlN are 8% too narrow, and the other hybrids' 5 to 16% too wide. Oxides' gaps may be further off.", "relaxation_energies": "Missed. 20 were too large by 0.17 eV on average (53% of the measured mean), as an offset and not a factor, and the other hybrids' were larger still. In GaN about 0.07 eV of that comes from how the measured ones are defined. Changes within a host were good to 28%, and those over 0.1 eV had the right sign in 96% of pairs. Ten phonon energies were 37% too low, largely as they leave out the ions beyond the cell.", "light": "Missed. All 16 energies were too low, by 0.45 eV on average (17%; DD-r²SCAN's missed by 12% and HISS's by 11%) and by up to 1.3 in ZnO, though changes over 0.2 eV within a host all had the right sign. Ten widths in GaN were within 11% on average, but their order was unreliable.", "cross_sections": "Missed badly. 30 of 44 got a value. The 16 that release under three times their relaxation energy were off by a median factor of 10, and by up to 10⁵. The other 14 were off by a median factor of about 6,000, and by up to 10¹⁰ or more, nearly all too low, as were all 7 at attractive centres.", "barriers": "Missed. The cross-sections' own had a value for only 11, which missed by 0.02 eV on average, or as much as their size. Of the 16 classical barriers on the curves, 8 were under 0.1 eV, and the rest were 0.12 to 2.3 eV. So a high barrier or a small cross-section here doesn't show that the real capture is slow."}, "known_error": "A random sample, of 69 levels of 25 defects, was repeated in HSE06 in a cell about twice as large, at one k-point. In gaps over 2 eV the levels moved by 0.3% of the gap on average, the relaxation energies by 1.5% of their mean and the barriers by 5% of theirs. In narrower gaps those were 1.3%, 7% and 27%, the last mostly in a few cases. Cross-sections typically moved under twofold, but at worst by over 10⁵ (in Ge). By the later, fuller set of those repeats, about one in nine distances between the minima, and one in seven Huang–Rhys factors, moved by 10% or more. Searching 26 crossings in all coordinates changed their barriers by about 20% of their mean, and lowered 5 by over 0.1 eV. In a small cell, VASP's HSE06 repeated 172 sums of the two relaxation energies to 0.3% of their mean in the wider gaps, and to 0.5% in the narrower. In one more it ended in another electronic state, and was 55% higher. A barrier that rests on an extended curve is rough. Searching 61 defects again, with three times the random moves, found a lower state at 7 of their 183 stable charges (4%).", "definitions": "Q is the mass-weighted distance along the straight line from the higher charge's minimum (x = 0) to the lower's (x = 1). A charge's relaxation energy is its energy at the other's structure above its own minimum. Its phonon energy is from the cell's curvature along Q about that minimum, and its Huang–Rhys factor counts the phonons in its relaxation. A barrier on the curves is the least classical energy at which the two states meet, with the carrier at its band's edge. Tunnelling or a crossing off the line can make a real activation energy far lower, and a repulsive centre's field adds to it. Marcus's is (released − λ)²/4λ, for the mean relaxation energy λ, where the two are within twofold. A capture is inverted if it releases more than the final charge's relaxation energy. Light's energies are vertical ones, between the level and that band's edge. They're given where they lie in the gap and both charges keep the carrier on the defect, and don't show that it glows. A width is at half height, for a Gaussian. It takes one vibration along the line for all those in the cell, and so is narrower than they would give wherever soft and stiff ones both take part. A cross-section is for direct capture by many phonons alone, into one final structure, and is the coefficient over √(3kT/m), with the density-of-states mass. It leaves out capture through excited or hydrogen-like states, other vibrations, Auger capture and light, so a real one can be far larger. The carrier is taken to be in its band, though many oxides trap holes by themselves. A host's atom between the sites, with an empty site beside it, has sometimes just swung aside by about 1 Å, with its bonds whole. A small v is a vacancy.", "notes_with_values_in_HSE06_unless_they_name_another_method": ["In this host HSE06 traps a hole with no defect, about 0.11 eV from its band's edge. So a defect binds one only by as much as its level is deeper than that.", "Some of these results are doubtful; see the notes after them."], "band_gap_eV": {"HSE06": 5.72, "DD-r²SCAN": 6.58, "HISS": 6.58, "r²SCAN": 4.59}, "level_above_valence_band_eV": {"HSE06": 5.01, "DD-r²SCAN": 5.41, "HISS": 5.7, "r²SCAN": 4.14}, "distance_between_the_minima_u½Å": {"HSE06": 5.88, "DD-r²SCAN": 6.02, "HISS": 5.99, "r²SCAN": 5.78}, "longest_move_of_an_atom_Å": {"HSE06": 0.76, "DD-r²SCAN": 0.78, "HISS": 0.79, "r²SCAN": 0.74}, "part_of_each_relaxation_energy_from_ions_beyond_the_cell_eV": 0.28, "states": [{"charge": -1, "net_spin_μB": 0, "structure_in_HSE06": "One Lu lies on a 7-fold site of Hf, with 7 O at 2.12 to 2.32 Å. One Si lies 0.54 Å from a 7-fold site of Hf, with 4 O at 1.63 to 1.70 Å. Those two atoms are 3.00 Å apart.", "relaxation_energy_eV": {"HSE06": 2.2, "DD-r²SCAN": 2.3, "HISS": 2.41, "r²SCAN": 2.03}, "phonon_energy_meV": {"HSE06": 51, "DD-r²SCAN": 52, "HISS": 53, "r²SCAN": 49}, "Huang_Rhys_factor": {"HSE06": 41.0, "DD-r²SCAN": 42.0, "HISS": 43.0, "r²SCAN": 39.0}}, {"charge": -2, "net_spin_μB": 1, "structure_in_HSE06": "One Lu lies on a 7-fold site of Hf, with 7 O at 2.13 to 2.33 Å. One Si lies 0.61 Å from a 7-fold site of Hf, with 3 O at 1.65 to 1.68 Å. Those two atoms are 2.93 Å apart.", "relaxation_is_a_rough_one_from_an_extended_curve_in": "HSE06, DD-r²SCAN, HISS and r²SCAN", "relaxation_energy_eV": {"HSE06": 2.3, "DD-r²SCAN": 2.29, "HISS": 2.77, "r²SCAN": 2.01}, "phonon_energy_meV": {"HSE06": 31, "DD-r²SCAN": 32, "HISS": 32, "r²SCAN": 30}, "Huang_Rhys_factor": {"HSE06": 69.0, "DD-r²SCAN": 66.0, "HISS": 80.0, "r²SCAN": 60.0}}], "electron_capture": {"reaction": "Lu_Hf–Si_Hf(-1) + e⁻ → Lu_Hf–Si_Hf(-2)", "centre": "repulsive", "energy_released_eV": {"HSE06": 0.71, "DD-r²SCAN": 1.17, "HISS": 0.88, "r²SCAN": 0.44}, "barrier_rests_on_an_extended_curve_in": "HSE06, DD-r²SCAN, HISS and r²SCAN", "Marcus's_barrier_eV": {"HSE06": 0.26, "DD-r²SCAN": 0.14, "HISS": 0.28, "r²SCAN": 0.31}, "absorbed_light_that_frees_the_carrier_eV": {"HSE06": 2.91, "DD-r²SCAN": 3.47, "HISS": 3.29, "r²SCAN": 2.47}, "direct_multiphonon_cross_section_at_300_K_cm²": {"HSE06": 2.5e-24, "DD-r²SCAN": 1.6e-21, "HISS": "under 1e-24", "r²SCAN": "under 1e-24"}, "in_HSE06": {"coupling_eV_per_u½Å": 0.029, "coupling_taken_at": "Lu_Hf–Si_Hf(-2)", "Sommerfeld_factor_at_300_K": 0.009, "coefficient_at_300_K_cm³_per_s": 2.3e-17, "cross_section_cm²": {"150 K": "under 1e-24", "450 K": 1.6e-21}}}, "hole_capture": {"reaction": "Lu_Hf–Si_Hf(-2) + h⁺ → Lu_Hf–Si_Hf(-1)", "centre": "attractive", "energy_released_eV": {"HSE06": 5.01, "DD-r²SCAN": 5.41, "HISS": 5.7, "r²SCAN": 4.14}, "barrier_on_the_curves_eV": {"HSE06": "not found, as the level stops moving", "DD-r²SCAN": "not found, as the level stops moving", "HISS": "not found, as the level stops moving", "r²SCAN": "not found, as the level stops moving"}, "Marcus's_barrier_eV": {"HSE06": 0.85, "DD-r²SCAN": 1.06, "HISS": 0.93, "r²SCAN": 0.56}, "emitted_light_eV": {"HSE06": 2.81, "DD-r²SCAN": 3.11, "HISS": 3.29, "r²SCAN": 2.11}, "its_width_at_0_K_eV": {"HSE06": 0.42, "DD-r²SCAN": 0.42, "HISS": 0.43, "r²SCAN": 0.42}, "no_cross_section": "The curves give none."}, "agreement_between_methods": {"the_level_lies": {"in the gap's upper half": "HSE06, DD-r²SCAN, HISS and r²SCAN"}, "the_electron's_capture_is": {"not inverted": "HSE06, DD-r²SCAN, HISS and r²SCAN"}, "the_hole's_capture_is": {"inverted": "HSE06, DD-r²SCAN, HISS and r²SCAN"}, "range_of_λ_among_the_hybrids_as_percent_of_its_mean": 15}, "atoms_in_HSE06": {"orbital_that_takes_the_carrier": "By Löwdin's projections at x = 0.43 and one k-point, which can make like atoms differ, it has 47% on Si1 (mostly s) and 9% on O4 (mostly p), and 5% on the half of the atoms that is furthest from the defect.", "bonds_and_near_distances_that_change_most_Å_from_-1_to_-2": ["O4–Si1 1.700 → 2.735", "Hf4–O4 2.754 → 2.092", "O4–Hf2 2.363 → 2.077", "O4–Hf3 2.414 → 2.130", "Hf5–O10 2.227 → 2.117", "Hf4–O11 1.986 → 2.094"], "columns": "atom | place at x = 0, in Å from the defect's middle | move to x = 1, in Å | moments at x = 0 and 1, in μB | Bader charges likewise", "nearest_atoms": ["Lu1 | -0.95 0.16 -1.15 | -0.08 0.02 -0.04 | 0.00 0.01 | 2.24 2.22", "Si1 | 0.95 -0.16 1.15 | -0.04 -0.25 -0.23 | 0.00 0.56 | 3.27 2.51", "O1 | -0.30 0.83 0.89 | 0.03 -0.10 -0.01 | 0.00 0.06 | -1.55 -1.55", "O2 | 0.35 -1.53 1.87 | -0.07 -0.16 -0.09 | 0.00 0.05 | -1.55 -1.55", "O3 | 0.99 -0.78 -0.43 | -0.22 -0.20 -0.23 | 0.00 0.05 | -1.54 -1.55", "O4 | 1.99 0.78 2.12 | 0.21 0.55 0.48 | 0.00 0.04 | -1.57 -1.36", "O5 | 0.25 1.74 -1.89 | -0.02 0.01 0.03 | 0.00 0.00 | -1.37 -1.38", "O6 | -1.69 -1.34 -2.57 | 0.00 0.01 -0.03 | 0.00 0.00 | -1.41 -1.42", "O7 | -2.59 1.34 -0.11 | -0.01 0.01 0.01 | 0.00 0.00 | -1.41 -1.42", "O8 | -2.10 -1.41 0.11 | -0.03 -0.02 -0.01 | 0.00 0.00 | -1.41 -1.41", "O9 | -2.15 1.26 -2.81 | -0.02 0.02 -0.01 | 0.00 0.00 | -1.42 -1.42", "Hf1 | 1.98 -2.35 -1.46 | 0.00 -0.06 -0.08 | 0.00 0.01 | 2.78 2.77", "Hf2 | 3.66 2.28 1.40 | 0.00 0.02 0.09 | 0.00 0.01 | 2.77 2.77", "Hf3 | 3.26 0.08 4.05 | -0.02 0.10 0.01 | 0.00 0.01 | 2.77 2.76", "Hf4 | 0.98 2.81 3.68 | 0.10 -0.07 -0.02 | 0.00 0.01 | 2.74 2.76", "O10 | 2.58 3.79 2.69 | 0.04 0.14 0.00 | 0.00 0.00 | -1.42 -1.41", "Hf5 | 3.27 5.37 4.10 | 0.00 0.01 -0.01 | 0.00 0.00 | 2.77 2.76", "O11 | -0.14 4.28 4.40 | 0.02 0.02 -0.03 | 0.00 0.00 | -1.35 -1.37"]}, "curves_in_HSE06": {"columns": "x | Q in u½Å | the cell's energy in eV above its own minimum, of Lu_Hf–Si_Hf(-1) | of Lu_Hf–Si_Hf(-2). Brackets mark a point that the curve leaves out, as one charge's electrons are changing their state there or before it, and a dash one that wasn't obtained.", "points": ["-0.37 | -2.15 | 2.666 | (3.670)", "-0.29 | -1.72 | 1.454 | (2.461)", "-0.21 | -1.24 | 0.630 | (1.640)", "-0.15 | -0.90 | 0.297 | (1.309)", "0.00 | 0.00 | 0.000 | (1.011)", "0.14 | 0.84 | 0.140 | (1.118)", "0.29 | 1.68 | 0.429 | (1.119)", "0.43 | 2.52 | 0.755 | 0.866", "0.57 | 3.36 | 1.069 | 0.550", "0.71 | 4.20 | 1.358 | 0.269", "0.86 | 5.04 | 1.630 | 0.074", "1.00 | 5.88 | 1.912 | 0.000", "1.20 | 7.06 | 2.414 | 0.178", "1.36 | 8.01 | 3.006 | 0.629", "1.52 | 8.96 | 3.875 | 1.426", "1.69 | 9.91 | 5.099 | 2.624"]}, "host_crystal": {"primitive_cell_Å": ["5.1136 0.0000 -0.0068", "0.0000 5.1816 0.0000", "-0.8647 0.0000 5.2237"], "supercell_matrix": [[-1, 2, -1], [1, 2, 1], [2, -1, -1]], "nearest_image_Å": 12.4, "means_over_directions_in_r²SCAN": {"optical_permittivity": 4.55, "static_permittivity": 17.6, "mean_longitudinal_optical_phonon_meV": 83}, "masses_of_one_band_and_valley_in_HSE06": {"electron": {"density_of_states": 1.6, "harmonic_mean": 1.3}, "hole": {"density_of_states": 3.1, "harmonic_mean": 2.7}}}, "notes_on_the_results": {"notes_with_values_in_HSE06_unless_they_name_another_method": ["When the lowest Lu_Hf–Si_Hf(-1) was given an electron, it relaxed to a state 0.84 eV above the lowest Lu_Hf–Si_Hf(-2).", "In HSE06, DD-r²SCAN, HISS and r²SCAN the level stops moving along the line before it reaches the valence band. An excited state, which an extended curve may follow, or other motions could still take it there, so this doesn't show that holes are captured slowly.", "In HSE06, DD-r²SCAN, HISS and r²SCAN an atom moves by over 0.6 Å, so one straight vibration describes the change only roughly.", "In HISS the curves leave out one or more points at or between the minima, from where the energy or slope breaks from their trend, so barriers beyond that are less sure."]}, "run_times": ["HSE06 relaxation and search for lower electronic states in our DFT code, 4 runs (144 atoms): 32 to 46 s each on one H100.", "HSE06 in our DFT code: both charges' relaxations, the points of both curves, and the searches for lower electronic states (144 atoms): 283 s on one H100.", "HSE06 relaxation of the perfect supercell, and band edges in the primitive cell, in our DFT code (144 atoms): 19 s on one H200.", "HSE06 electron–phonon couplings with the band edges in our DFT code (144 atoms): 122 s on one H100.", "DD-r²SCAN in our DFT code: both charges' relaxations, the points of both curves, and the searches for lower electronic states (144 atoms): 336 s on one H100.", "DD-r²SCAN relaxation of the perfect supercell, and band edges in the primitive cell, in our DFT code (144 atoms): 17 s on one H200.", "HISS in our DFT code: both charges' relaxations, the points of both curves, and the searches for lower electronic states (144 atoms): 346 s on one H100.", "HISS relaxation of the perfect supercell, and band edges in the primitive cell, in our DFT code (144 atoms): 49 s on one H200.", "r²SCAN in our DFT code: both charges' relaxations, the points of both curves, and the searches for lower electronic states (144 atoms): 1,554 s on 32 vCPUs (AMD EPYC 9755).", "r²SCAN relaxation of the perfect supercell, and band edges in the primitive cell, in our DFT code (144 atoms): 20 s on 32 vCPUs (AMD EPYC)."]}